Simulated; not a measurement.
{"formula": "ZrPd", "space_group": "Pm-3m", "property": "Bader charges", "method": {"name": "r²SCAN, with Bader's analysis of the density", "program": "our DFT code", "known_error": "In our tests on over 100 crystals, our DFT code's and VASP's mean charges of an element differed by 0.01 e in the median, and by about 0.3 e at most, in perchlorates, where our DFT code's match a calculation with all the electrons."}, "notes": ["A Bader charge is not an oxidation state: in a salt it's usually smaller, and in an alloy it also counts how the atoms share the space.", "Our own script averages the atoms' charges, and gives any maximum of the density on a bond between two like atoms of a non-metal or metalloid to those atoms.", "Electrons between the atoms, as in an electride, count as an atom's unless the density has a maximum there.", "The remaining notes are on the crystal's structure and ground state.", "A real form can lie above another if it is made at high pressure or temperature. DFT can also misrank two forms, as r²SCAN puts rutile above anatase, and hcp Co above bcc."], "structure": {"cell": {"a": 3.338}, "sites": [["Zr", "1a", 0, 0, 0], ["Pd", "1b", 0.5, 0.5, 0.5]], "relaxed_in": "r²SCAN", "starting_structure": "a calculated one from the Materials Project"}, "values": {"mean_charges_e": {"Zr": 1.54, "Pd": -1.54}, "mean_basin_volumes_Å3": {"Zr": 14.6, "Pd": 22.6}}, "ground_state": {"method": "r²SCAN", "program": "our DFT code", "energy_above_hull_meV_per_atom": 103, "magnetic_order": "none"}, "notes_on_the_results": {"notes": ["The remaining notes are on the crystal's structure and ground state.", "The crystal lies 103 meV per atom above another structure of this formula, one from the Materials Project in space group Cmcm."]}, "run_times": {"this_property": ["Our DFT code, r²SCAN single point with Bader charges (2 atoms, 5,488 k-points): 5 s on 4 vCPUs (AMD EPYC)."]}}